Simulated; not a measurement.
{"formula": "MgHgS2", "space_group": "R3m", "property": "Raman spectrum", "method": {"name": "harmonic modes at Γ, from force constants, Born charges and Raman tensors by perturbation theory in r²SCAN, with Placzek's formula for a powder's areas at 532 nm and 300 K, off resonance", "program": "The DFT code, with our own scripts for the modes, their symmetries and their areas", "known_error": "In our tests on 40 insulators, half of 110 measured Raman lines were met within 1.4%, and nine in ten within 7%; the line of largest area was the one that is measured strongest in 8 of 10 crystals (whose spectra we took from memory), and no efficiency was set against a measured one."}, "notes": ["Strongest means of largest area. Widths aren't calculated, and a narrow line may stand taller.", "Only a few kinds of bond are examined in naming a mode's motion, so it may also stretch others.", "The values leave out spin–orbit coupling."], "caution": "Some of these results are doubtful; see the notes after them.", "structure": {"cell": {"a": 4.107, "c": 19.958}, "sites": [["Mg", "3a", 0, 0, 0], ["Hg", "3a", 0, 0, 0.4967], ["S", "3a", 0, 0, 0.3685], ["S", "3a", 0, 0, 0.8772]], "relaxed_in": "r²SCAN", "starting_structure": "a calculated one from the Alexandria database"}, "values": {"lines_allowed_by_symmetry": 6, "strongest_line_cm-1": 149, "strongest_line_percent_of_area": 32, "strongest_line_efficiency_1e-9_per_cm_per_sr": 290, "total_efficiency_1e-9_per_cm_per_sr": 910, "lines": [{"frequency_cm-1": 44, "symmetry": "E", "area_percent_of_strongest": null, "kinetic_energy_and_motion": "S 44%, Mg 34%, Hg 22%"}, {"frequency_cm-1": 149, "symmetry": "A1", "area_percent_of_strongest": 100, "kinetic_energy_and_motion": "S 51%, Hg 30%, Mg 19%; stretches Hg–S"}, {"frequency_cm-1": 201, "symmetry": "E", "area_percent_of_strongest": 70, "kinetic_energy_and_motion": "S 90%; stretches Hg–S"}, {"frequency_cm-1": 269, "symmetry": "A1", "area_percent_of_strongest": 80, "kinetic_energy_and_motion": "S 79%, Mg 21%; stretches Hg–S"}, {"frequency_cm-1": 327, "symmetry": "E", "area_percent_of_strongest": 11, "kinetic_energy_and_motion": "Mg 56%, S 44%; stretches Mg–S"}, {"frequency_cm-1": 331, "symmetry": "A1", "area_percent_of_strongest": 55, "kinetic_energy_and_motion": "Mg 52%, S 48%; stretches Mg–S"}], "optical_modes_by_where_symmetry_allows_them": {"Raman and infrared": "3A1 + 3E"}, "mean_electronic_permittivity": 5.82}, "ground_state": {"method": "r²SCAN", "program": "dft", "energy_above_hull_meV_per_atom": 40, "magnetic_order": "none"}, "notes_on_the_results": {"notes": ["Its lines under 50 cm⁻¹ aren't counted among the strongest, in the shares or in the efficiencies. They lie close to the laser's own line, and their areas go nearly as the inverse square of an unsure frequency. As calculated, and in percent of the strongest line above 50 cm⁻¹, the area is 1341 at 44 cm⁻¹.", "The line at 269 cm⁻¹ is 80% as strong as the strongest, so a small error could make them change places.", "In the vibration at 149 cm⁻¹, with the largest move of an atom taken as 0.1 Å, the first-order changes of length include +0.01 to +0.02 Å for Mg–S (2.45 to 2.47 Å long, and changing most at 2.45) and −0.05 to +0.10 Å for Hg–S (2.55 to 2.56 Å long).", "For the three strongest lines above 50 cm⁻¹, the sites with at least 15% of the kinetic energy are: S2 (36%), Hg (30%) and Mg (19%) in the A1 line at 149 cm⁻¹; S1 (71%) and Mg (21%) in the A1 line at 269 cm⁻¹; S2 (89%) in the E line at 201 cm⁻¹. An element's sites are numbered in the structure's order.", "With a least direct gap of only 1.13 eV in r²SCAN, the Raman strengths are rough, and in our test a gap of 1.2 eV gave ZnO the wrong strongest line. They grow fast as a gap narrows, so any error in the gap shows in them, and a laser of 2.33 eV that is near the real gap, or above it, gives other strengths, by resonance.", "Polar modes are given at their transverse frequencies, with only the Raman area that is scattered within about 15 cm⁻¹ of those. Their longitudinal and oblique waves scatter at other frequencies, up to 381 cm⁻¹, and are left out of the lines, the total and the shares.", "A separate calculation of its harmonic spectrum, by frozen waves, found no imaginary mode at its own wavevectors.", "The remaining notes are on the crystal's structure and ground state.", "Another structure of this formula, one from Alexandria in space group Pna2_1, lies 5 meV per atom below the crystal.", "Without spin–orbit coupling, a narrow gap in r²SCAN of a compound of Sb, Te, Hg or Tl can be too wide as well as too narrow."]}, "run_times": {"this_property": ["r²SCAN DFPT Γ-point phonons, permittivity and Born charges with their ground state (4 atoms, 256 k-points, 864-point k-mesh for the density and further k-points of its own for the field's response): 31 s on 16 vCPUs (AMD EPYC).", "r²SCAN DFPT Raman tensors and χ⁽²⁾ with their ground state (4 atoms, 6×6×6 k-mesh, 12×12×12 k-mesh for the density and further k-points of its own for the field's response): 3.4 min on 16 vCPUs (AMD EPYC).", "Together these used 62 vCPU-minutes."]}}